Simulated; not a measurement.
{"formula": "CrIrAl5", "space_group": "P4/mmm", "property": "magnetic ground state among collinear orders", "method": {"name": "r²SCAN", "program": "dft", "known_error": "On metals of V to Ni other than oxides and halides in our tests, it told rightly whether a magnet has a net moment or is an antiferromagnet in 82 of 96, made strong magnets' net moments 14% too large on average, and gave moments to 13 of 22 that have no magnetic order. Its competing phases and elements may have used any of our builds. Put on one zero, their energies agreed within 0.13 meV per atom in nine of ten, but about one magnetic run in fifty ended in another state."}, "notes": ["The moments are spins alone, and a site's is that within a sphere whose radius is about 0.4 of its atom's shortest bond.", "A label such as Al1 counts that element's sites, in the structure's order.", "The values with spin–orbit coupling rest on a further run, with no atom moved and the spins started along c. All the others leave it out.", "The polarisation is averaged over about 0.1 eV.", "Moments that are too large can reverse the polarisation's sign, as they do in iron.", "r²SCAN puts the magnetic metals Cr, Fe and Co too low in energy beside many of their compounds, so one that has been made can seem unstable, most of all where that element is among its competing phases.", "In our tests r²SCAN made most magnetic metals' net moments too large, a few by over half. A weak moment can be several times too large, and even a large one may not be real."], "caution": "Some of these results are doubtful; see the notes after them.", "structure": {"cell": {"a": 4.192, "c": 6.339}, "sites": [["Cr", "1a", 0, 0, 0], ["Ir", "1b", 0, 0, 0.5], ["Al", "1c", 0.5, 0.5, 0], ["Al", "4i", 0, 0.5, 0.2846]], "relaxed_in": "r²SCAN", "starting_structure": "a calculated one from the Alexandria database"}, "values": {"magnetic_order": "ferromagnetic", "kind_of_order_is_decided_in_this_method": false, "net_moment_μB_per_formula_unit": 3.3, "magnetisation_T": 0.35, "site_moments_μB": {"Cr": 3.26, "Ir": 0.06, "Al1": -0.04, "Al2": -0.04}, "spin_polarisation_at_fermi_level_percent": 18, "with_spin_orbit": {"sizes_of_spin_moments_μB": {"Cr": 3.26}, "net_spin_moment_μB_per_formula_unit": 3.27}, "without_it_on_the_same_k_points": {"sizes_of_spin_moments_μB": {"Cr": 3.25}, "net_spin_moment_μB_per_formula_unit": 3.24}, "list_of_orders": [{"order": "spins opposed in none of the Cr–Cr pairs at 4.20 Å and half at 6.31 Å", "energy_meV_per_magnetic_atom": -5.5}, {"order": "spins opposed in none of the Cr–Cr pairs at 4.20 Å and all at 6.31 Å", "energy_meV_per_magnetic_atom": -3.2}, {"order": "parallel spins", "energy_meV_per_magnetic_atom": 0}, {"order": "spins opposed in all of the Cr–Cr pairs at 4.20 Å and none at 6.31 Å", "energy_meV_per_magnetic_atom": 102}]}, "ground_state": {"method": "r²SCAN", "program": "dft", "energy_above_hull_meV_per_atom": 81}, "notes_on_the_results": {"notes": ["By their coarse meshes of k-points, the list's energies can be several meV off.", "The magnetic order is undecided, since the lowest states are too close to rank with confidence. One of them has opposed spins and no net moment, and the values are for another.", "This is the lowest state found from eight collinear starts. The list's distances and energies, per Cr, are from rougher runs with fewer k-points, on the structure relaxed from parallel spins. With the two compared states relaxed and with the full k-points, the best other state (spins opposed in none of the pairs at 4.20 Å and all at 6.31 Å) lies 0.3 meV per Cr higher. The list leaves out further states, from +107 up."]}}